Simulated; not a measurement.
{"subject": "Ge with Tl on 1.56% of the Ge sites (6.8×10²⁰ cm⁻³)", "series": ["Dopants on 1.56% of the Ge sites of Ge (6.8×10²⁰ cm⁻³)", "Tl in Ge"], "host": {"name": "Ge", "space_group": "Fd-3m", "conventional_vectors_ang": {"a": [5.676, 0.0, 0.0], "b": [0.0, 5.676, 0.0], "c": [0.0, 0.0, 5.676]}, "about": "Its lattice was relaxed beforehand in our DFT code, with r²SCAN. Its conduction edge is taken at L, whose valleys hold nearly all of its electrons, though at this lattice most of these methods put the valley at Γ a little lower.", "conduction_edge_at": "L", "valence_edge_at": "Γ"}, "cell": {"about": "One neutral dopant in a periodic cell with the undoped lattice, so the dopants form an ordered array, all of them substitutional, with no pairs, clusters or compensating defects. It doesn't show whether so much can be dissolved, or how much of it would be active in a real sample. In particular, one neutral dopant can't form a negative DX centre by taking another's electron.", "formula": "Ge63Tl", "nearest_dopants_apart_ang": 11.4, "vectors_ang": [[11.353, 0.0, 0.0], [0.0, 11.353, 0.0], [0.0, 0.0, 11.353]]}, "structure": {"method": "r²SCAN in VASP 6.6.1 (our patched build), on a k-mesh of 3×3×3, through Γ, with our own optimiser. PBEsol first relaxed 6 starts with no symmetry in a cell of 64 atoms: the dopant on its site, with its neighbours moved out or in, with a bond broken in either of two ways, and shaken. r²SCAN then relaxed the lowest few there, each with the symmetry that it nearly had, and the best once more with no symmetry and a bond stretched. A form with less symmetry is taken only if it's lower by about 0.03 eV. In r²SCAN, a dopant whose valence differs from the replaced atom's began with a moment, and unless one is given lost it, or was lower without it. A hybrid's own relaxation, which wasn't run, might trap a carrier that this leaves free.", "site": "Ge site, beside 4 Ge", "point_group": "-43m", "keeps_the_site's_symmetry": true, "dopant's_move_ang": 0.0, "bonds_ang": ["Ge 2.582", "Ge 2.582", "Ge 2.582", "Ge 2.582"], "the_replaced_atom's_bonds_ang": ["Ge 2.458", "Ge 2.458", "Ge 2.458", "Ge 2.458"], "atoms_near_the_dopant_ang": ["Tl 0.000 0.000 0.000", "Ge -1.491 -1.491 -1.491", "Ge -1.491 1.491 1.491", "Ge 1.491 -1.491 1.491", "Ge 1.491 1.491 -1.491", "Ge -0.014 2.858 2.858", "Ge 0.014 2.858 -2.858", "Ge 0.014 -2.858 2.858", "Ge -0.014 -2.858 -2.858", "Ge 2.858 -0.014 2.858", "Ge 2.858 0.014 -2.858", "Ge 2.858 2.858 -0.014", "Ge 2.858 -2.858 0.014", "Ge -2.858 0.014 2.858", "Ge -2.858 -0.014 -2.858", "Ge -2.858 2.858 0.014", "Ge -2.858 -2.858 -0.014"]}, "lattice_strain": {"method": "r²SCAN in VASP 6.6.1 (our patched build): the doped cell's stress, less the undoped cell's and corrected for the plane waves' cutoff and the forces left on its atoms, over the host's stiffness. This is the strain that would free the cell, to first order, averaged over the dopant's orientations. It includes the free carriers' own effect. The bands below are at the undoped lattice, and the gap's further change is the undoped host's under this strain, in r²SCAN.", "known_error": "Against measured lattices, for 17 dopants in Si, Ge, diamond, GaAs, GaSb and two oxides, the median error in the strain over the dopants' density was 0.25 Å³, or 9%, with every sign right, which passed our check. In those oxides, Nb's in SrTiO₃ was 1% too large, and Sn's in In₂O₃ 37% too small. It has no layered host.", "mean_linear_strain_percent": 0.301, "linear_strain_over_the_dopants'_density_ang3": 4.4, "gap's_further_change_eV": -0.031}, "bands": {"method": "Each method is a self-consistent run in VASP 6.6.1 (our patched build) on the structure above, with a Gaussian smearing of 0.08 eV and no spin–orbit coupling. Our own script unfolds its orbitals by projecting them on the host's Bloch states. A doped cell's band edge is where most of the weight of the host's edge state has gone, so the dopant's own states may lie in the gap beyond it. Where the dopant splits degenerate states, an edge or valley is the mean of those that fold onto one k-point of the cell. Changes are from the same cell with no dopant, and an edge's own shift is against the mean potential at the cores of the host's atoms beyond the dopant's neighbours. A share on an atom is that of the weight within all the atoms' spheres. Carriers count as free where over half of their orbital (or 35%, if that gives a whole number of them) lies on the host's few states nearest the edge, or nearly all on its nearest dozen, and the edge itself holds some. Two filled orbitals that share one such state evenly count as one. The plane waves reach 330 eV, with the PAW files Ge_GW and Tl_d_GW. The undoped host's Fermi surface for that many carriers comes from fine k-meshes of its primitive cell, in the same method, at 0 K, and gives the rigid bands' values. The unfolded band's shift and slope at 4 pairs of k-points then give the values with the dopant, and those with the same carriers in a uniform background in its place. Those points lie away from the array's Bragg planes, on HSE06's surface for the nearest of 0.5, 1, 2 or 3 carriers in the cell. An ordered array also slows an orbital just by mixing in the host's states that it folds nearby, as a random alloy wouldn't. So the slope is divided by that which the same mixture of up to 14 of the nearest would have in the rigid bands. The Fermi level and the edges keep the array's repulsion between those states, except among nearly level ones, whose mean is taken. The optical mass is ne²/ε₀ωp², with ωp unscreened, so a measured plasma edge lies lower by about √ε∞. It has no enhancement by phonons. None of these functionals has the carriers' dynamical screening, which narrows a real doped crystal's gap, and only the hybrid has part of their exchange. The absorption edge is the lowest vertical transition that the carriers don't block, whether or not it's allowed, with no excitons or band tails. The band that holds no carriers is taken to shift as its edge does. The array folds host states near the valence edge onto each other, and the dopant's self-consistent potential mixes them. The scattering potential is the root-mean-square matrix element between those that first become nearly level, about 0.38 eV from the edge and 0.55 Å⁻¹ apart, times the cell's volume. Where a second band is nearly level at the same wavevector, the mean includes the element with it too, which may be zero by symmetry. In the Born approximation the rate of scattering between them goes as its square. It isn't a mobility, and says nothing of scattering between other states. It's left out where the dopant mixes them strongly with further levels.", "known_error": "The masses missed our check against measured plasma energies: for 10 pairs of host and dopant, HSE06's median error was 32%, and the meta-GGAs' 19 to 34%. In HSE06, Mo in In₂O₃ got no mass, and counts as a miss. P in Ge was within 1%, Sn in In₂O₃ about 10% too light, C in GaAs 45% too heavy, and Nb in SrTiO₃ 65% too light. Two labs' masses for Al in ZnO themselves differ by a factor of 1.8. The rise of the absorption edge, or of the Fermi level over the valence edge, missed our check: for 10 donors in oxides and GaN, HSE06's was always above the measured one, by a median of 0.24 eV, or 82%, and the meta-GGAs' by 0.23 to 0.29 eV. It had the right order in 39 of the 41 pairs of one lab's samples that differ by over 0.05 eV. The gap's narrowing by carriers missed our check: for Si in β-Ga₂O₃ and Zn in GaAs, HSE06 gave only about 12% of that inferred from measurements, and the meta-GGAs about 5%. In our tests on F in ZnO and Al in Si, a cutoff of 620 eV with finer grids moved the meta-GGAs' change of gap, Fermi level and mass by at most 1%. For Al in 54 atoms of Si, a finer k-mesh moved HSE06's by 3%, 1% and under 1%. The array's shape matters. For 147 dopants in two shapes of cell, scaled to one concentration, r²SCAN's change of gap differed by a median of 0.012 eV (28% of it), and for one in ten by over 0.04 eV, or more than its own size. Between two shapes of cell, for 120 donors and acceptors in r²SCAN, the dopant's effect on the Fermi level differed by a median of 0.006 eV (2% of its depth), and for one in ten by over 0.04 eV (9%). Its effect on the mass differed by under 4% of the mass for nine in ten.", "HSE06, a screened hybrid": {"k_mesh": "2×2×2, shifted off Γ", "spin": "It was run without spin.", "outcome": "Each dopant gives 1 free hole to the host's valence band, or 6.8×10²⁰ cm⁻³.", "undoped_gap_eV": 0.734, "gap_change_eV": -0.13, "conduction_edge": {"shift_eV": 0.05, "weight_kept_percent": 96, "on_the_dopant_percent": 0.7, "split_between": [{"shift_eV": 0.026, "weight_percent": 73}, {"shift_eV": 0.19, "weight_percent": 16}]}, "valence_edge": {"shift_eV": 0.179, "weight_kept_percent": 91, "on_the_dopant_percent": 4.3, "split_between": [{"shift_eV": -0.888, "weight_percent": 8}, {"shift_eV": 0.179, "weight_percent": 91}]}, "next_valleys": [{"band": "conduction", "at": "Γ", "from_the_edge_when_undoped_eV": -0.042, "change_eV": 0.002}, {"band": "conduction", "at": "0.81 of the way from Γ to X", "from_the_edge_when_undoped_eV": 0.322, "change_eV": -0.004}], "free_holes": {"with_the_dopant": {"fermi_level_below_the_valence_edge_eV": 0.306, "fermi_level_below_the_conduction_edge_eV": 0.91, "optical_mass_in_electron_masses": 0.285, "unscreened_plasma_energy_eV": 1.82}, "undoped_in_a_uniform_background": {"gap_change_eV": -0.015, "fermi_level_below_the_valence_edge_eV": 0.326, "absorption_edge's_rise_eV": 0.559, "optical_mass_in_electron_masses": 0.284, "unscreened_plasma_energy_eV": 1.82}, "undoped_with_rigid_bands": {"fermi_level_below_the_valence_edge_eV": 0.322, "absorption_edge's_rise_eV": 0.581, "optical_mass_in_electron_masses": 0.285, "unscreened_plasma_energy_eV": 1.82, "states_at_the_fermi_level_per_eV_cm3": 3.4e+21}}, "band_at_the_fermi_surface": {"slope_over_the_undoped_band's": 1.0, "at_each_pair_of_k_points": [0.99, 1.01, 1.0, 1.0], "with_only_the_seven_nearest_put_down_to_the_array": 0.95, "with_the_array's_own_slowing": 0.9, "weight_kept_percent": 81, "on_the_dopant_percent": 5.5, "mostly_in_its_shell": "p", "on_the_replaced_atom_when_undoped_percent": 1.6}, "scattering_potential_for_holes_eV_ang3": 120.0, "notes": ["It's given no absorption edge with the dopant, since the conduction band wasn't followed at that transition's k-point.", "In this method the undoped conduction band has another state 0.03 eV further into the gap than the edge that is followed, and so a narrower gap than is given."]}, "r²SCAN, a meta-GGA": {"k_mesh": "6×6×6, shifted off Γ", "spin": "It was run without spin.", "outcome": "Each dopant gives 1 free hole to the host's valence band, or 6.8×10²⁰ cm⁻³.", "undoped_gap_eV": 0.448, "gap_change_eV": -0.107, "conduction_edge": {"shift_eV": 0.051, "weight_kept_percent": 96, "on_the_dopant_percent": 0.7, "split_between": [{"shift_eV": 0.028, "weight_percent": 73}, {"shift_eV": 0.186, "weight_percent": 17}]}, "valence_edge": {"shift_eV": 0.159, "weight_kept_percent": 91, "on_the_dopant_percent": 4.4, "split_between": [{"shift_eV": -0.867, "weight_percent": 8}, {"shift_eV": 0.159, "weight_percent": 91}]}, "next_valleys": [{"band": "conduction", "at": "Γ", "from_the_edge_when_undoped_eV": -0.062, "change_eV": 0.003}, {"band": "conduction", "at": "0.81 of the way from Γ to X", "from_the_edge_when_undoped_eV": 0.346, "change_eV": -0.003}], "free_holes": {"with_the_dopant": {"fermi_level_below_the_valence_edge_eV": 0.308, "fermi_level_below_the_conduction_edge_eV": 0.649, "optical_mass_in_electron_masses": 0.283, "unscreened_plasma_energy_eV": 1.82}, "undoped_in_a_uniform_background": {"gap_change_eV": 0.008, "fermi_level_below_the_valence_edge_eV": 0.327, "absorption_edge's_rise_eV": 0.599, "optical_mass_in_electron_masses": 0.283, "unscreened_plasma_energy_eV": 1.83}, "undoped_with_rigid_bands": {"fermi_level_below_the_valence_edge_eV": 0.328, "absorption_edge's_rise_eV": 0.602, "optical_mass_in_electron_masses": 0.282, "unscreened_plasma_energy_eV": 1.83, "states_at_the_fermi_level_per_eV_cm3": 3.4e+21}, "rigid_bands'_change_with_spin_orbit_coupling": {"fermi_level's_depth_eV": 0.091, "optical_mass_percent": 14}}, "band_at_the_fermi_surface": {"slope_over_the_undoped_band's": 0.99, "at_each_pair_of_k_points": [0.98, 1.0, 1.0, 1.0], "with_only_the_seven_nearest_put_down_to_the_array": 0.94, "with_the_array's_own_slowing": 0.89, "weight_kept_percent": 81, "on_the_dopant_percent": 5.6, "mostly_in_its_shell": "p", "on_the_replaced_atom_when_undoped_percent": 1.6}, "scattering_potential_for_holes_eV_ang3": 120.0, "notes": ["It's given no absorption edge with the dopant, since the conduction band wasn't followed at that transition's k-point.", "In this method the undoped conduction band has another state 0.06 eV further into the gap than the edge that is followed, and so a narrower gap than is given."]}, "TASK, a meta-GGA made for band gaps": {"k_mesh": "6×6×6, shifted off Γ", "spin": "It was run without spin.", "outcome": "Each dopant gives 1 free hole to the host's valence band, or 6.8×10²⁰ cm⁻³.", "undoped_gap_eV": 0.785, "gap_change_eV": -0.122, "conduction_edge": {"shift_eV": 0.055, "weight_kept_percent": 96, "on_the_dopant_percent": 0.9, "split_between": [{"shift_eV": 0.03, "weight_percent": 73}, {"shift_eV": 0.192, "weight_percent": 18}]}, "valence_edge": {"shift_eV": 0.177, "weight_kept_percent": 91, "on_the_dopant_percent": 4.5, "split_between": [{"shift_eV": -0.952, "weight_percent": 8}, {"shift_eV": 0.177, "weight_percent": 91}]}, "next_valleys": [{"band": "conduction", "at": "Γ", "from_the_edge_when_undoped_eV": -0.077, "change_eV": 0.006}, {"band": "conduction", "at": "0.81 of the way from Γ to X", "from_the_edge_when_undoped_eV": 0.439, "change_eV": -0.009}], "free_holes": {"with_the_dopant": {"fermi_level_below_the_valence_edge_eV": 0.336, "fermi_level_below_the_conduction_edge_eV": 1.0, "optical_mass_in_electron_masses": 0.265, "unscreened_plasma_energy_eV": 1.89}, "undoped_in_a_uniform_background": {"gap_change_eV": 0.008, "fermi_level_below_the_valence_edge_eV": 0.36, "absorption_edge's_rise_eV": 0.639, "optical_mass_in_electron_masses": 0.263, "unscreened_plasma_energy_eV": 1.89}, "undoped_with_rigid_bands": {"fermi_level_below_the_valence_edge_eV": 0.361, "absorption_edge's_rise_eV": 0.641, "optical_mass_in_electron_masses": 0.262, "unscreened_plasma_energy_eV": 1.89, "states_at_the_fermi_level_per_eV_cm3": 3.1e+21}}, "band_at_the_fermi_surface": {"slope_over_the_undoped_band's": 0.99, "at_each_pair_of_k_points": [0.98, 0.99, 0.99, 0.99], "with_only_the_seven_nearest_put_down_to_the_array": 0.94, "with_the_array's_own_slowing": 0.89, "weight_kept_percent": 81, "on_the_dopant_percent": 6.0, "mostly_in_its_shell": "p", "on_the_replaced_atom_when_undoped_percent": 1.6}, "scattering_potential_for_holes_eV_ang3": 130.0, "notes": ["It's given no absorption edge with the dopant, since the conduction band wasn't followed at that transition's k-point.", "In this method the undoped conduction band has another state 0.08 eV further into the gap than the edge that is followed, and so a narrower gap than is given."]}, "LAK, a meta-GGA made for gaps and bonding": {"k_mesh": "6×6×6, shifted off Γ", "spin": "It was run without spin.", "outcome": "Each dopant gives 1 free hole to the host's valence band, or 6.8×10²⁰ cm⁻³.", "undoped_gap_eV": 0.754, "gap_change_eV": -0.132, "conduction_edge": {"shift_eV": 0.048, "weight_kept_percent": 96, "on_the_dopant_percent": 0.5, "split_between": [{"shift_eV": 0.025, "weight_percent": 83}, {"shift_eV": 0.196, "weight_percent": 13}]}, "valence_edge": {"shift_eV": 0.18, "weight_kept_percent": 89, "on_the_dopant_percent": 5.0, "split_between": [{"shift_eV": -0.821, "weight_percent": 9}, {"shift_eV": 0.18, "weight_percent": 89}]}, "next_valleys": [{"band": "conduction", "at": "Γ", "from_the_edge_when_undoped_eV": 0.032, "change_eV": -0.005}, {"band": "conduction", "at": "0.81 of the way from Γ to X", "from_the_edge_when_undoped_eV": 0.301, "change_eV": 0.001}], "free_holes": {"with_the_dopant": {"fermi_level_below_the_valence_edge_eV": 0.296, "fermi_level_below_the_conduction_edge_eV": 0.919, "optical_mass_in_electron_masses": 0.294, "unscreened_plasma_energy_eV": 1.79}, "undoped_in_a_uniform_background": {"gap_change_eV": 0.003, "fermi_level_below_the_valence_edge_eV": 0.321, "absorption_edge's_rise_eV": 0.563, "optical_mass_in_electron_masses": 0.292, "unscreened_plasma_energy_eV": 1.8}, "undoped_with_rigid_bands": {"fermi_level_below_the_valence_edge_eV": 0.322, "absorption_edge's_rise_eV": 0.571, "optical_mass_in_electron_masses": 0.291, "unscreened_plasma_energy_eV": 1.8, "states_at_the_fermi_level_per_eV_cm3": 3.5e+21}}, "band_at_the_fermi_surface": {"slope_over_the_undoped_band's": 0.99, "at_each_pair_of_k_points": [0.98, 0.99, 0.99, 0.99], "with_only_the_seven_nearest_put_down_to_the_array": 0.93, "with_the_array's_own_slowing": 0.87, "weight_kept_percent": 78, "on_the_dopant_percent": 6.6, "mostly_in_its_shell": "p", "on_the_replaced_atom_when_undoped_percent": 1.6}, "scattering_potential_for_holes_eV_ang3": 130.0, "notes": ["It's given no absorption edge with the dopant, since the conduction band wasn't followed at that transition's k-point."]}, "agreement": "The methods agree on the number of free carriers. At the undoped lattice the gap narrows in HSE06, r²SCAN, TASK and LAK. Against the rigid bands', the optical mass changes by no more than 8% in HSE06, r²SCAN, TASK and LAK."}, "run_times": ["PBEsol relaxation of a doped cell in VASP, 6 runs (64 atoms): 193 to 387 s each on 8 vCPUs (AMD EPYC).", "r²SCAN relaxation of a doped cell in VASP (64 atoms): 318 s on 16 vCPUs (Intel Xeon).", "r²SCAN relaxation of a doped cell in VASP (64 atoms): 1,108 s on 32 vCPUs (Intel Xeon).", "r²SCAN bands of the doped cell in VASP (64 atoms): 427 s on 32 vCPUs (AMD EPYC).", "r²SCAN stress of the doped cell in VASP (64 atoms): 421 s on 16 vCPUs (AMD EPYC).", "r²SCAN stress of the undoped cell in VASP (64 atoms): 479 s on 16 vCPUs (AMD EPYC).", "r²SCAN bands of the undoped cell in VASP (64 atoms): 272 s on 32 vCPUs (Intel Xeon).", "r²SCAN bands of the undoped cell with carriers in a uniform background in VASP (64 atoms): 315 s on 32 vCPUs (AMD EPYC).", "TASK bands of the doped cell in VASP (64 atoms): 406 s on 32 vCPUs (Intel Xeon).", "TASK bands of the undoped cell in VASP (64 atoms): 395 s on 32 vCPUs (AMD EPYC).", "TASK bands of the undoped cell with carriers in a uniform background in VASP (64 atoms): 324 s on 32 vCPUs (AMD EPYC).", "LAK bands of the doped cell in VASP (64 atoms): 319 s on 32 vCPUs (Intel Xeon).", "LAK bands of the undoped cell in VASP (64 atoms): 352 s on 32 vCPUs (AMD EPYC).", "LAK bands of the undoped cell with carriers in a uniform background in VASP (64 atoms): 285 s on 32 vCPUs (Intel Xeon).", "HSE06 bands of the doped cell in VASP (64 atoms): 1,982 s on 32 vCPUs (Intel Xeon).", "HSE06 bands of the undoped cell in VASP (64 atoms): 1,246 s on 32 vCPUs (Intel Xeon).", "HSE06 bands of the undoped cell with carriers in a uniform background in VASP (64 atoms): 1,374 s on 32 vCPUs (AMD EPYC)."]}